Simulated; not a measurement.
{"step": "Al(CH2CHCH2)(CH3)* → Al(CH2CHCH2)* + CH3*", "face": "Ni₂Al₃(10-11)", "about": "Part of a network of reactions for the thermal atomic layer deposition of Ni2Al3 on itself. The slab was cut from the crystal at rev-vdW-DF2's lattice (a = 4.023, c = 4.895 Å), and is 8.5 Å thick, with its lowest 56% of atoms held and Al outermost. In rev-vdW-DF2 it had the lowest surface energy of 27 endings of 9 low-index faces that aren't polar, each in its smallest cell, at chemical potentials midway between those of the film's equilibria with its two neighbouring solids. In rev-vdW-DF2's tests of this slab with Cl, CO and an adatom, a finer k-mesh than the energies' moved an energy of adsorption by up to 0.01 eV (0.9%), a wider cell (where the site was the same) by 0.01 eV (0.9%), and more held layers by 0.04 eV (2.9%), where the percentages are of those energies' mean size.", "method": "Plane-wave PAW DFT in our DFT code. rev-vdW-DF2 made the structures and vibrations, from starts that learned potentials proposed, and r²SCAN+rVV10, optB88-vdW and RPBE are single points on those structures. optB88-vdW is close kin to rev-vdW-DF2, so their agreement shows little, and RPBE has no dispersion, so it binds large fragments too weakly. A star marks what is adsorbed. Each fragment is alone in its cell on a clean face, where a film that grows is crowded and rough. Energies are electronic, with no zero-point energy unless they say so. The slab is Al60Ni30, with its lowest 50 atoms held, in a cell of 1.21 nm² by 27.5 Å, with a dipole correction. Its k-mesh is 2×2 shifted for structures and 3×3 for energies, which are extrapolated from a Gaussian smearing of 0.2 eV. Each energy had a search for lower electronic states. rev-vdW-DF2's also tested for a magnet, and the other methods have spin only where it found one. Wavenumbers are with the slab held still, so by the reduced mass the stretch of a bond to one of its atoms is too low, by up to about half where that atom is much the lighter. Reactants and products are each at their lowest found, and apart, from runs that aren't among those timed here. Atoms count as bonded within 1.22 times the sum of their covalent radii plus 0.1 Å, and hollows of different stacking aren't told apart.", "search": "The learned potential PET-MAD began 18 scans and 40 guesses with the bonds half made, and refined the lowest, which it also tried at 24 other places. Another learned potential climbed from 32 copies of the lowest tops. DFT tried 4 of the lowest paths, and a lower one may exist. Moves between sites and conformers are taken to be faster than the step. One calculator jumped between all these structures, which is the likely cause of any warning on its trajectory's energy.", "known_errors": ["Against 15 barriers of small molecules on Ru, Rh, Ir and NiAl, derived from measurements (three are those of functionals that match molecular beams, one of them RPBE), the mean absolute error was 0.41 eV (46% of the mean size) in rev-vdW-DF2, 0.50 (55%) in r²SCAN+rVV10, 0.35 (39%) in optB88-vdW and 0.16 (18%) in RPBE. On average rev-vdW-DF2 put the 7 from the gas 0.56 eV (77%) too low, the 5 splittings on the surface 0.29 eV (31%) too low and the 3 recombinations 0.28 eV (22%) too high. In rev-vdW-DF2, 29 differences between them of over 0.2 eV (0.87 on average) were 58% off, and 86% had the right sign. So rev-vdW-DF2 missed our pass mark (0.2 eV and 25%, with differences under 50% off and 85% right in sign). RPBE met it. Trends between faces are barely tested. No measured case had a halogen, a precursor or a large ligand, or was on Mo or a silicide.", "In all 26 whole reactions that were checked against tabulated enthalpies (of metal halides, carbonyls and RuO₄), all four methods put the way from the gaseous precursor to the film too far uphill, by a mean 1.6 to 1.9 eV a molecule (47% to 57% of the mean size). Their spread doesn't show this error, and how it's shared among the steps is unknown.", "A random 162 steps were searched again on PET-MAD alone, about three times as hard and from another seed. In rev-vdW-DF2 its top was over 0.1 eV lower (about 14% of a typical barrier) in 24, and that much higher in 11. Only 10 of the lower ones were converged saddles that lead to the products, and those were at most 0.5 eV lower.", "As a test of the program alone, VASP made r²SCAN+rVV10 single points on the same structures for 1099 steps of smaller fragments without spin. Its barriers differed from our DFT code's by a mean 0.004 eV (0.6% of their mean size), and by at most 0.03."], "outcome": "The top is a saddle that was converged on DFT's forces, with a negative curvature along its mode. DFT relaxations from its two sides gave the structures before and after it. Those could stop at 0.05 eV/Å, so either may be a shelf and no true minimum.", "top_above_the_reactants_eV": {"rev-vdW-DF2": 0.66, "r²SCAN+rVV10": 0.85, "optB88-vdW": 0.62, "RPBE": 0.73, "range": "0.23 eV, 32% of their mean size (0.23 eV without RPBE)"}, "reaction_energy_eV": {"rev-vdW-DF2": -0.2, "r²SCAN+rVV10": -0.11, "optB88-vdW": -0.23, "RPBE": -0.26, "range": "0.15 eV, 75% of their mean size (0.12 eV without RPBE)", "signs": "agree"}, "rates": {"about": "By transition-state theory, at kT/h over the highest in free energy of the top and the two sides, with no tunnelling, diffusion or count of equivalent paths. Where two fragments meet, a constant is per site, and is to be multiplied by both coverages. The adsorbate's atoms vibrate harmonically on a rigid slab, with imaginary modes and those under 50 cm⁻¹ raised to that, which understates the entropy of what is loosely bound.", "°C": [200, 300, 400], "forward": {"rev-vdW-DF2_zero_point_change_to_the_top_eV": -0.02, "rev-vdW-DF2_prefactor_over_the_top_at_300_°C_per_s": "1.1e+12", "log10_rate_constant_per_s": {"rev-vdW-DF2": [5.2, 6.4, 7.3], "r²SCAN+rVV10": [3.2, 4.8, 5.8], "optB88-vdW": [5.7, 6.8, 7.6], "RPBE": [4.5, 5.8, 6.8], "range": [2.5, 2.0, 1.8], "range_without_RPBE": [2.5, 2.0, 1.8]}}, "backward": {"rev-vdW-DF2_zero_point_change_to_the_top_eV": -0.01, "rev-vdW-DF2_prefactor_over_the_top_at_300_°C_per_s": "6.9e+11", "log10_rate_constant_per_s": {"rev-vdW-DF2": [2.9, 4.4, 5.5], "r²SCAN+rVV10": [1.8, 3.5, 4.8], "optB88-vdW": [3.0, 4.5, 5.6], "RPBE": [1.5, 3.3, 4.5], "range": [1.5, 1.2, 1.1], "range_without_RPBE": [1.2, 1.0, 0.8]}}}, "in_rev-vdW-DF2": {"apart": {"Al(CH2CHCH2)(CH3)*": "Al to 4 Al; C to 1 Al (×3)", "Al(CH2CHCH2)*": "Al to 4 Al; C to 1 Al (×2)", "CH3*": "C to 1 Al"}, "along_the_path": {"before": {"eV_against_the_top_on_the_structures_mesh": -0.66, "parting_Al1–C10_Å": 1.98, "bonded": "Al to 4 Al; C to 1 Al (×3)"}, "top": {"eV_against_the_top_on_the_structures_mesh": 0.0, "parting_Al1–C10_Å": 2.78, "bonded": "Al to 3 Al; C to 1 Al (×3)"}, "after": {"eV_against_the_top_on_the_structures_mesh": -0.09, "parting_Al1–C10_Å": 3.74, "bonded": "Al to 2 Al; C to 1 Al (×3)"}}, "at_the_top": {"bonds_to_the_slab_Å": {"Al1–Al(s)": [2.5, 2.55, 3.13], "C2–Al(s)": [2.04], "C5–Al(s)": [2.08], "C10–Al(s)": [2.05]}, "own_bonds_Å": {"C2–C5": 1.55, "Al1–C7": 2.01, "C5–C7": 1.55}, "bader_charge_e": "not given, as its basins were doubtful", "work_function_eV": {"clean": 3.87, "with_it": 3.94}, "largest_move_of_a_slab_atom_Å": 0.44, "wavenumbers_cm-1": "64i 112 116 140 157 165 184 231 252 374 419 425 503 528 570 574 606 646 799 934 954 1015 1033 1097 1127 1182 1208 1351 1366 1375 1402 2728 2848 2884 2897 2917 2947 2948 2982", "structure_Å": "Al1 0.00 0.00 1.94; C2 -2.83 -1.69 2.23; H3 -3.78 -2.12 2.58; H4 -2.04 -2.09 2.89; C5 -2.88 -0.15 2.27; H6 -3.78 0.18 2.83; C7 -1.65 0.47 2.98; H8 -1.73 1.57 3.04; H9 -1.58 0.08 4.01; C10 2.03 1.85 2.36; H11 1.38 2.66 2.75; H12 3.06 2.06 2.70; H13 1.78 0.93 2.95; Al(s) -0.62 1.15 -0.26; Al(s) 2.03 1.74 0.32; Al(s) 0.20 -1.67 0.09; Al(s) -2.63 -2.35 0.31; Al(s) -3.24 0.45 0.31"}}, "run_times": ["a search for a fragment's poses with the learned potential PET-MAD (103 atoms): 1,547 s on 16 vCPUs (Intel Xeon).", "a search for a step's saddles with the learned potential PET-MAD (103 atoms): 1,929 s on 16 vCPUs (Intel Xeon).", "rev-vdW-DF2 search for a saddle and its ends in our DFT code, with the learned potential PET-MAD choosing the steps, 2 runs (103 atoms): 984 to 1,094 s each on 16 vCPUs (AMD EPYC, Intel Xeon).", "rev-vdW-DF2 relaxation of a slab in our DFT code (90 atoms): 31 s on 16 vCPUs (AMD EPYC).", "rev-vdW-DF2 single point on a slab in our DFT code, with a search for lower electronic states, 3 runs (90 to 103 atoms): 22 to 587 s each on 16 vCPUs (AMD EPYC, Intel Xeon).", "r²SCAN+rVV10 single point on a slab in our DFT code, with a search for lower electronic states, 2 runs (90 to 103 atoms): 209 to 758 s each on 16 vCPUs (Intel Xeon).", "optB88-vdW single point on a slab in our DFT code, with a search for lower electronic states, 2 runs (90 to 103 atoms): 123 s each on 16 vCPUs (Intel Xeon).", "RPBE single point on a slab in our DFT code, with a search for lower electronic states, 2 runs (90 to 103 atoms): 79 to 205 s each on 16 vCPUs (Intel Xeon).", "searches for saddles and their ends with a learned potential, and not DFT (103 atoms): 27 s on one shared H100.", "rev-vdW-DF2 force constants of an adsorbate by finite differences in our DFT code, 3 runs (103 atoms): 350 to 782 s each on 16 vCPUs (AMD EPYC, Intel Xeon)."]}